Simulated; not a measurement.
{"formula": "Cs5U2S4ICl8", "space_group": "Immm", "property": "a calculation that gave no result", "of": {"calculation": "the dielectric response"}, "method": {"name": "the dielectric response, for the crystal as relaxed in r²SCAN+rVV10", "program": "dft"}, "notes": ["Perturbation theory here doesn't take r²SCAN+rVV10 with spin. So this calculation moves atoms for the vibrations and the Born charges, and takes the electronic permittivity from HSE06, or failing that from PBEsol. It also repeats the whole in PBEsol, for comparison.", "The remaining notes are on the crystal's structure and ground state.", "A partly filled 5f shell has several states in r²SCAN, and a calculation can end in one that is up to 0.1 eV per atom above the lowest, with another gap and another ranking of the magnetic orders.", "The ground state's moments on uranium are the spins alone, without the orbital moments that spin–orbit coupling brings. The real moments on uranium, and their order, may be quite different, or they may vanish.", "r²SCAN puts the filled 5f levels of uranium too high and the empty ones too low, so the real gap may be much wider than r²SCAN's, as it was by 1.5 to 2 eV in our tests of three dioxides.", "The ground state leaves out spin–orbit coupling, which may narrow its gap.", "r²SCAN+rVV10 can choose the wrong magnetic order, or give one to a crystal that really has none."], "structure": {"cell": {"a": 7.429, "b": 10.465, "c": 17.278}, "sites": [["Cs", "2a", 0, 0, 0], ["Cs", "8l", 0, 0.2624, 0.3366], ["U", "4j", 0.5, 0, 0.3914], ["S", "8n", 0.2445, 0.4014, 0], ["I", "2b", 0, 0.5, 0.5], ["Cl", "8l", 0, 0.241, 0.1384], ["Cl", "8m", 0.2551, 0, 0.2782]], "relaxed_in": "r²SCAN+rVV10", "starting_structure": "a calculated one from the Materials Project"}, "ground_state": {"method": "r²SCAN+rVV10", "program": "dft", "energy_above_hull_meV_per_atom": 0, "magnetic_order": "antiferromagnetic"}, "notes_on_the_results": {"notes": ["The electrons settled in another magnetic state."]}, "run_times": {"this_calculation": ["r²SCAN+rVV10 single point with Berry-phase polarisation, with its SCF unconverged, 34 runs (80 atoms, 24 k-points, spin-polarised): 28 min to 1.7 h each on 32 vCPUs, summing to 37 h.", "r²SCAN+rVV10 single point with Berry-phase polarisation (80 atoms, 24 k-points, spin-polarised): 91 min on 32 vCPUs (Intel Xeon).", "Together these used 1248 vCPU-hours."]}}